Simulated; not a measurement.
{"film": "amorphous In–Nb oxide (In:Nb = 5:1)", "defect": "one added H", "series": "Added H atoms in amorphous In–Nb oxide (In:Nb = 5:1), from site to site", "method": "Plane-wave PAW DFT in our DFT code, at the one k-point (¼, ¼, ¼) and at the film's own fixed lattice. r²SCAN found the structures, with the middle of a smooth cutoff at 330 eV in the searches and then at 540 eV. HSE06, DD-PBE0 and HISS are single points at those structures, at 510 eV. DD-PBE0 has 1/ε∞ = 0.242 of exact exchange, by the film's calculated ε∞, and HISS is a double range-separated hybrid. An even number of electrons was relaxed without spin, and then tested for a lower magnetic state in r²SCAN, but in the hybrids' single points only at saddles with a narrow gap, and where Nb has about a fifth or more of r²SCAN's highest filled level. \"HSE06, relaxed\" is no single point, but has each structure converged again in HSE06. At each charge DFT relaxed starting structures about the site, and for a full shell that stayed there a learned potential proposed more. The lowest form at the site was taken, which needn't be the lowest in the cell. Where hops were searched, it then settled, step by step, into any lower minimum that it reaches with its electrons kept, either over less than 0.2 eV or, if that minimum is no hop away, by a way no higher than its lowest hop. Values are for the settled form unless they say otherwise. No search was made for single electrons on one or two Nb ions, which r²SCAN may not hold. H was searched throughout one sphere, of radius 3.5 Å about an O, so its forms lie at different places. At +1 it's a hydroxyl. At −1 it was searched as H⁻ on metal, and separately as a hydroxyl beside two electrons that metals trap within 4.2 Å of the H, and a level takes the lower of those in each method unless it says otherwise. That second search mostly began by drawing two metals together as the O between them made way, or by making room for a lone pair on any Sn, Sb or Ge. It had no learned potential, hops or settling, so how fast its form arises is unknown, and charge 0 wasn't started from it. A hop moves an O or H by over 1.5 Å to another site, or changes what an H is bonded to. It keeps any trapped electrons at every minimum and saddle on its way, and in r²SCAN has a barrier back of at least 0.15 eV. Its barrier is r²SCAN's highest saddle over the start, with no zero-point energy or correction for images. Where it has several, those within 0.1 eV of that one were tested too, and some lower ones, as where its prefactor is large. Its rate adds the waiting time over any of them that lengthens the wait by a quarter or more in some method. An untested one may still be the slowest. A rate is along that one way, and counts no time in any minimum but the start. A hop's end may fall further. A single hop may be undone, so these aren't the activation energies of diffusion. Climbing-image nudged elastic bands (NEBs) ran towards the likeliest neighbouring minima. A saddle was sought at each hump, and any that converged was relaxed down both sides, until saddles, or NEBs with no hump, joined the two ends, or a few rounds had run. The lowest hops found are given, with each sort of end in turn. Rates are from harmonic transition-state theory with quantum modes and no thermal expansion, times Skodje and Truhlar's tunnelling factor for a parabolic barrier. A prefactor is one saddle's rate divided by exp(−barrier/kT), so it includes the zero-point energy, which the barrier leaves out. Every method's rate has r²SCAN's prefactor, in which any other mode within 15 cm⁻¹ of zero counts as 15. The modes are the whole cell's, at the lower cutoff. Structures and charges are r²SCAN's. A metal counts as bonded to O and to H within 2.65 and 2.45 Å for In and 2.65 and 2.35 Å for Nb. A bond to O is broken or made if it passes that by 0.15 Å on both sides. Coordinates are in Å from the O, the vacant site, the H or the middle of two H.", "film's_making": "The film is modelled by 6 cubic and periodic cells of 160 atoms, with no surface and no hydrogen of their own. They're fully oxidised (In at +3, Nb at +5), so no cation dopes them, and they have no carriers. A learned potential cooled each from a melt, at 30 K/ps from 1,900 to 700 K, at no pressure. Its cations began mixed at random, and cells so small can't show whether they would separate. r²SCAN relaxed the cells to zero pressure, though a cube keeps a shear stress, mostly of 1 to 2 GPa, and aged them: it put a vacancy (neutral, and +2) or a proton at each O, or a hydride beside each metal atom, relaxed, undid that and relaxed again, and kept forms that were over 0.04 eV lower with no O–O or metal–metal bond. A wider search can still find lower ones. A sputtered or ALD film isn't made so, and its structure may differ.", "known_errors": "A random sample of defects was repeated, across some tens of amorphous oxides of In or Sn with various other cations. At the same structures, 55 r²SCAN barriers differed in VASP by 0.04 eV (root mean square; 5% of their mean). Against the RPA at the same structures, 227 barriers differed by 14% of their mean in r²SCAN, 8% in HSE06, 7% in DD-PBE0 and 18% in HISS (root mean squares). On average r²SCAN's were 7% lower, and HISS's 7% higher. The following tests are of the same methods in amorphous In–Ga–Zn oxides, and not in this film. At 34 sites r²SCAN's search was repeated with twice the effort and another seed. Of their 50 lowest barriers, 37 stayed within 0.05 eV. The rest moved by a median of 24%, and three several-fold, mostly as the defect began in another form. At the full cutoff and with opposite finite differences, 12 hops' r²SCAN prefactors moved by 0.08 of a decade (root mean square; 20%), but the harmonic approximation itself wasn't tested. Converged again in cells eight times as large, in r²SCAN at the lower cutoff, 61 barriers moved by 0.10 eV (root mean square; 12% of their mean), and most where the defect rearranges the film widely. Nine more had saddles whose filled level lay over r²SCAN's conduction edge or within 0.3 eV of it, and at least four of those ionised. Even with their electrons kept at the defect, the nine fell by 25% on average (17% in HSE06 at those structures), and two by over 75%. ", "lab_check": "Nothing that this method gives for defects in this film has been checked against measurements. Against six measured amorphous oxides with Sn or Mg, HSE06's gaps were on average 31% too narrow, and HISS's and DD-PBE0's 12 and 15% off (root mean squares). What follows is of the same method in oxides of In, Ga and Zn alone. We found no measurement of single hops in a film, or of H⁻'s, so only H⁺'s long-range diffusion was tested. For H⁺ in crystalline In₂O₃, HSE06's diffusivity at 450 °C was 6 times the measured one, within our bar of 30 times, but its activation energy was 44% (0.21 eV) too high, which misses our bar of 25%. In amorphous InGaZnO₄, HSE06's diffusivity (a geometric mean of eight cells) was off from four measured ones by a factor of 12 (from the logarithms' root mean square), within the bar of 30, being about 12 times too low at 100 °C and 19 times too high at 400. Its activation energy was 54% (0.44 eV) over the slope through those four, which misses the bar of 25%, and the other methods' were 46 to 68% over. The search was widened after the first comparison, in which HSE06 had a factor of 14 and 61%. The four are from one study, by way of a later paper's figure, of films rich in H whose ratio we took to be 1:1:1, and don't lie on one line: deuterium's slope up to 200 °C is 0.89 eV, and H's from 300 °C is 1.29. In crystalline ZnO, where we set no bar as measured slopes disagree, HSE06's diffusivity at 300 °C was about 85 times two measured ones, which traps may lower. Models of films' anneals and transistors' drift that were built on like calculations have missed their tests against measurements.", "cell": {"atoms": "In50 Nb10 O100", "side_Å": 12.85, "film's_density_g/cm³": 6.45}, "site": "cell 4, site 155, an O that was chosen at random, apart from its cell's others", "charges": [{"charge": "+1", "start": {"hydrogen_is": "a hydroxyl", "hydrogen": [{"nearest_O_Å": 0.99, "next_O_Å": 1.73, "between_those_O_Å": 2.69, "nearest_O's_metals": "In at 2.18 Å (6 O), In at 2.21 Å (5 O), Nb at 2.35 Å (6 O)", "Bader_charge_e": 0.62}]}, "search": "20 relaxations at neighbouring places, 28 NEBs and 36 saddles", "hops": [{"hop": "the proton moves to another O", "saddles_on_the_way": 2, "H_moves_Å": [1.67], "film's_change": {"furthest_move": "In by 0.96 Å", "move_over_0.5_Å": "3 In", "bonds_broken": "4 In–O", "bonds_made": "3 In–O"}, "saddle": {"its_unstable_mode_moves_most": "H", "hydrogen": [{"nearest_O_Å": 1.217, "next_O_Å": 1.25, "between_those_O_Å": 2.45, "nearest_O's_metals": "In at 2.13 Å (4 O), In at 2.22 Å (6 O), In at 2.31 Å (6 O)", "Bader_charge_e": 0.62}], "atoms_within_3.5_Å_of_the_moving_H_xyz": "H 0.00 0.00 0.00; O -0.40 -0.58 0.99; O 0.59 0.67 -0.87; In 0.08 1.14 2.16; In 2.08 -0.75 -1.32; O 0.60 -2.36 -1.25; O -2.70 0.82 -0.40; In -2.56 -1.12 1.03; O 2.42 -1.48 0.91; In 0.59 -2.66 1.21; Nb 0.54 2.49 -1.77; O -1.35 -0.32 -2.82; O 0.39 3.15 0.10; O 2.00 1.85 1.93; O -2.66 -2.04 -0.80; O -1.62 2.26 2.05", "imaginary_wavenumber_cm⁻¹": 1007}, "end": {"hydrogen_is": "a hydroxyl", "hydrogen": [{"nearest_O_Å": 0.99, "next_O_Å": 1.78, "between_those_O_Å": 2.7, "nearest_O's_metals": "In at 2.17 Å (4 O), In at 2.27 Å (6 O), In at 2.34 Å (6 O)", "Bader_charge_e": 0.62}]}, "end_over_the_start_eV": {"r²SCAN": 0.06, "HSE06": 0.19, "DD-PBE0": 0.18, "HISS": 0.29, "HSE06, relaxed": 0.18}, "barrier_eV": {"r²SCAN": 0.32, "HSE06": 0.45, "DD-PBE0": 0.45, "HISS": 0.58, "HSE06, relaxed": 0.44}, "barrier's_range_across_methods": {"eV": 0.27, "percent_of_their_mean": 59}, "zero-point_change_eV": -0.18, "other_saddles_that_slow_it": [{"over_r²SCAN's_highest_eV": {"r²SCAN": -0.18, "HSE06": -0.22, "DD-PBE0": -0.22, "HISS": -0.29}, "imaginary_wavenumber_cm⁻¹": 61, "zero-point_change_eV": -0.05, "prefactor_THz": {"100 °C": 62.0, "250 °C": 56.0, "400 °C": 56.0}}], "rates": {"100 °C": {"prefactor_THz": 18000.0, "log10_of_the_rate_per_second": {"r²SCAN": 11.6, "HSE06": 10.0, "DD-PBE0": 10.1, "HISS": 8.4, "HSE06, relaxed": 10.2}, "range_in_decades": 3.3, "H's_rate_over_D's": 2.5}, "250 °C": {"prefactor_THz": 4400.0, "log10_of_the_rate_per_second": {"r²SCAN": 12.2, "HSE06": 11.1, "DD-PBE0": 11.2, "HISS": 10.0, "HSE06, relaxed": 11.2}, "range_in_decades": 2.2, "H's_rate_over_D's": 1.7}, "400 °C": {"prefactor_THz": 2200.0, "log10_of_the_rate_per_second": {"r²SCAN": 12.5, "HSE06": 11.7, "DD-PBE0": 11.7, "HISS": 10.9, "HSE06, relaxed": 11.8}, "range_in_decades": 1.6, "H's_rate_over_D's": 1.4}}, "notes": ["Its prefactor is unusually large, as the modes are much softer at the saddle. The harmonic rate may be too high.", "Its rates, and H's over D's (in r²SCAN), count the other saddle given too, while the barrier and the prefactor beside them are those of r²SCAN's highest alone. A height over it is from single points at both saddles, as the search left them, with spin tested only at a narrow gap. Relaxed HSE06 takes HSE06's."]}, {"hop": "the proton moves to another O", "saddles_on_the_way": 4, "H_moves_Å": [3.06], "film's_change": {"furthest_move": "O by 0.29 Å"}, "saddle": {"its_unstable_mode_moves_most": "H", "hydrogen": [{"nearest_O_Å": 1.206, "next_O_Å": 1.22, "between_those_O_Å": 2.39, "nearest_O's_metals": "In at 2.14 Å (7 O), In at 2.18 Å (5 O), Nb at 2.21 Å (6 O)", "Bader_charge_e": 0.59}], "atoms_within_3.5_Å_of_the_moving_H_xyz": "H 0.00 0.00 0.00; O -1.15 -0.15 -0.32; O 1.19 -0.23 0.14; In -0.12 -1.86 -1.07; O 0.45 1.97 -1.27; O -0.21 0.85 2.34; In -2.06 0.14 1.64; In 1.07 -0.75 2.29; Nb 2.24 0.95 -1.04; O 1.29 -0.57 -2.29; Nb -1.58 1.71 -1.42; O 0.29 -2.47 1.28; In 0.36 2.54 1.14; O -1.76 2.18 0.51; O 2.40 2.04 0.57; O -1.26 0.61 -2.91", "imaginary_wavenumber_cm⁻¹": 838}, "end": {"hydrogen_is": "a hydroxyl", "hydrogen": [{"nearest_O_Å": 0.978, "next_O_Å": 1.86, "between_those_O_Å": 2.69, "nearest_O's_metals": "Nb at 2.13 Å (6 O), In at 2.25 Å (5 O), In at 2.35 Å (7 O)", "Bader_charge_e": 0.57}]}, "end_over_the_start_eV": {"r²SCAN": 0.59, "HSE06": 0.58, "DD-PBE0": 0.58, "HISS": 0.57, "HSE06, relaxed": 0.54}, "barrier_eV": {"r²SCAN": 0.83, "HSE06": 0.85, "DD-PBE0": 0.86, "HISS": 0.91, "HSE06, relaxed": 0.85}, "barrier's_range_across_methods": {"eV": 0.08, "percent_of_their_mean": 9}, "zero-point_change_eV": -0.12, "other_saddles_that_slow_it": [{"over_r²SCAN's_highest_eV": {"r²SCAN": -0.16, "HSE06": -0.13, "DD-PBE0": -0.14, "HISS": -0.12}, "imaginary_wavenumber_cm⁻¹": 55, "zero-point_change_eV": -0.02, "prefactor_THz": {"100 °C": 18.0, "250 °C": 19.0, "400 °C": 20.0}}], "rates": {"100 °C": {"prefactor_THz": 360.0, "log10_of_the_rate_per_second": {"r²SCAN": 3.2, "HSE06": 2.9, "DD-PBE0": 2.9, "HISS": 2.1, "HSE06, relaxed": 3.0}, "range_in_decades": 1.2, "H's_rate_over_D's": 3.4}, "250 °C": {"prefactor_THz": 120.0, "log10_of_the_rate_per_second": {"r²SCAN": 6.0, "HSE06": 5.7, "DD-PBE0": 5.7, "HISS": 5.1, "HSE06, relaxed": 5.8}, "range_in_decades": 0.9, "H's_rate_over_D's": 2.4}, "400 °C": {"prefactor_THz": 70.0, "log10_of_the_rate_per_second": {"r²SCAN": 7.5, "HSE06": 7.3, "DD-PBE0": 7.3, "HISS": 6.9, "HSE06, relaxed": 7.4}, "range_in_decades": 0.7, "H's_rate_over_D's": 1.9}}, "notes": ["Its rates, and H's over D's (in r²SCAN), count the other saddle given too, while the barrier and the prefactor beside them are those of r²SCAN's highest alone. A height over it is from single points at both saddles, as the search left them, with spin tested only at a narrow gap. Relaxed HSE06 takes HSE06's."]}, {"hop": "the proton moves to another O", "saddles_on_the_way": 1, "H_moves_Å": [1.52], "film's_change": {"furthest_move": "O by 0.44 Å"}, "saddle": {"its_unstable_mode_moves_most": "H", "hydrogen": [{"nearest_O_Å": 1.25, "next_O_Å": 1.28, "between_those_O_Å": 2.46, "nearest_O's_metals": "In at 2.15 Å (5 O), In at 2.16 Å (6 O), Nb at 2.34 Å (6 O)", "Bader_charge_e": 0.59}], "atoms_within_3.5_Å_of_the_moving_H_xyz": "H 0.00 0.00 0.00; O 0.38 1.18 0.15; O 0.19 -1.26 -0.13; In 2.11 -0.02 -0.30; O -1.51 0.37 -1.83; O -0.74 -0.20 2.57; In -1.57 -1.74 -1.33; In -0.09 1.75 2.17; In 0.38 -2.04 2.11; O 2.27 -0.81 1.87; O -2.83 1.44 0.56; O -2.92 -1.42 0.20; O 1.47 -0.45 -2.93; O 0.75 2.20 -2.37; Nb 0.41 3.28 -0.88; Nb -2.81 1.64 -1.24", "imaginary_wavenumber_cm⁻¹": 1359}, "end": {"hydrogen_is": "a hydroxyl", "hydrogen": [{"nearest_O_Å": 0.975, "next_O_Å": 2.19, "between_those_O_Å": 2.9, "nearest_O's_metals": "In at 2.31 Å (6 O), In at 2.34 Å (6 O), In at 2.47 Å (6 O)", "Bader_charge_e": 0.58}]}, "end_over_the_start_eV": {"r²SCAN": 0.45, "HSE06": 0.44, "DD-PBE0": 0.44, "HISS": 0.41, "HSE06, relaxed": 0.43}, "barrier_eV": {"r²SCAN": 1.04, "HSE06": 1.07, "DD-PBE0": 1.07, "HISS": 1.15, "HSE06, relaxed": 1.06}, "barrier's_range_across_methods": {"eV": 0.11, "percent_of_their_mean": 10}, "zero-point_change_eV": -0.12, "rates": {"100 °C": {"prefactor_THz": 1600.0, "log10_of_the_rate_per_second": {"r²SCAN": 1.1, "HSE06": 0.8, "DD-PBE0": 0.7, "HISS": -0.4, "HSE06, relaxed": 0.9}, "range_in_decades": 1.5, "H's_rate_over_D's": 8.6}, "250 °C": {"prefactor_THz": 260.0, "log10_of_the_rate_per_second": {"r²SCAN": 4.4, "HSE06": 4.1, "DD-PBE0": 4.1, "HISS": 3.3, "HSE06, relaxed": 4.2}, "range_in_decades": 1.1, "H's_rate_over_D's": 3.6}, "400 °C": {"prefactor_THz": 120.0, "log10_of_the_rate_per_second": {"r²SCAN": 6.3, "HSE06": 6.1, "DD-PBE0": 6.0, "HISS": 5.4, "HSE06, relaxed": 6.1}, "range_in_decades": 0.8, "H's_rate_over_D's": 2.6}}}]}, {"charge": "−1", "start": {"hydrogen_is": "H on metal", "hydrogen": [{"nearest_O_Å": 2.435, "its_metals": "In at 1.76 Å (4 O), In at 1.93 Å (5 O)", "Bader_charge_e": -0.4}]}, "search": "22 relaxations at neighbouring places, 15 NEBs and 21 saddles", "ionising": "It can give electrons to the conduction band, as it becomes a hydroxyl. In r²SCAN the lowest such way found has its top 0.81 eV over the start. That is only an upper bound, and has no rate, since the band lies well over its true edge at this k-point.", "hops": [{"hop": "from H on metal to a hydroxyl", "saddles_on_the_way": 1, "H_moves_Å": [1.91], "film's_change": {"furthest_move": "In by 0.38 Å"}, "saddle": {"its_unstable_mode_moves_most": "H", "hydrogen": [{"nearest_O_Å": 1.483, "its_metals": "In at 1.84 Å (4 O), In at 2.14 Å (5 O)", "Bader_charge_e": -0.06}], "atoms_within_3.5_Å_of_the_moving_H_xyz": "H 0.00 0.00 0.00; O 1.29 0.72 0.15; In -1.43 -0.70 -0.94; In 1.66 -1.31 -0.34; In 1.04 1.99 -1.52; O -0.99 1.53 -2.04; O -1.11 -1.22 2.29; O 1.88 -1.94 1.67; O -3.12 0.42 -0.39; O 1.91 -0.93 -2.48; O -0.04 1.97 2.64; O -0.92 -0.85 -3.06; O 0.65 3.29 0.22; In 1.94 2.29 1.65; O 0.86 -3.09 -1.32", "imaginary_wavenumber_cm⁻¹": 816}, "end": {"hydrogen_is": "a hydroxyl", "hydrogen": [{"nearest_O_Å": 0.971, "next_O_Å": 2.38, "between_those_O_Å": 2.95, "nearest_O's_metals": "In at 2.22 Å (6 O), In at 2.24 Å (5 O), In at 2.33 Å (6 O)", "Bader_charge_e": 0.55}], "trapped_electrons": {"of_the_highest_filled_level": "In with 4 O has 23% (and gains 0.71 e), In with 5 O has 11% (and gains 0.26 e)", "closest_of_those_metals": "In–In at 2.89 Å, against 3.36 in the perfect film"}}, "end_over_the_start_eV": {"r²SCAN": -0.57, "HSE06": -0.62, "DD-PBE0": -0.61, "HISS": -0.44, "HSE06, relaxed": -0.63}, "barrier_eV": {"r²SCAN": 0.47, "HSE06": 0.54, "DD-PBE0": 0.54, "HISS": 0.74, "HSE06, relaxed": 0.53}, "barrier's_range_across_methods": {"eV": 0.27, "percent_of_their_mean": 47}, "zero-point_change_eV": -0.09, "rates": {"100 °C": {"prefactor_THz": 89.0, "log10_of_the_rate_per_second": {"r²SCAN": 7.6, "HSE06": 6.7, "DD-PBE0": 6.7, "HISS": 4.0, "HSE06, relaxed": 6.8}, "range_in_decades": 3.6, "H's_rate_over_D's": 2.5}, "250 °C": {"prefactor_THz": 41.0, "log10_of_the_rate_per_second": {"r²SCAN": 9.1, "HSE06": 8.5, "DD-PBE0": 8.4, "HISS": 6.5, "HSE06, relaxed": 8.5}, "range_in_decades": 2.6, "H's_rate_over_D's": 1.9}, "400 °C": {"prefactor_THz": 29.0, "log10_of_the_rate_per_second": {"r²SCAN": 9.9, "HSE06": 9.5, "DD-PBE0": 9.4, "HISS": 7.9, "HSE06, relaxed": 9.5}, "range_in_decades": 2.0, "H's_rate_over_D's": 1.7}}, "notes": ["At the end, in r²SCAN, the highest filled level lies over the conduction edge or within 0.3 eV of it, so in a larger cell the band may take its electrons."]}, {"hop": "H moves among the metals", "saddles_on_the_way": 2, "H_moves_Å": [3.73], "film's_change": {"furthest_move": "O by 1.17 Å", "move_over_0.5_Å": "2 O", "bonds_broken": "3 In–O", "bonds_made": "2 In–O"}, "saddle": {"its_unstable_mode_moves_most": "H", "hydrogen": [{"nearest_O_Å": 2.377, "its_metals": "In at 1.99 Å (4 O), In at 2.28 Å (5 O), In at 2.28 Å (5 O)", "Bader_charge_e": -0.47}], "atoms_within_3.5_Å_of_the_moving_H_xyz": "H 0.00 0.00 0.00; In -1.98 -0.04 0.19; In 0.58 0.85 2.03; In 1.50 1.07 -1.34; O -1.29 1.63 1.15; O 2.09 1.08 0.72; O -1.55 -2.03 -0.19; O 0.77 -0.61 -2.48; O -2.13 0.06 -2.02; O 0.29 2.70 -1.54; O 0.56 -1.15 2.85; In -1.09 -1.90 -2.33; In -1.55 2.07 -2.33", "imaginary_wavenumber_cm⁻¹": 160}, "end": {"hydrogen_is": "H on metal", "hydrogen": [{"nearest_O_Å": 2.195, "its_metals": "In at 1.80 Å (4 O), In at 1.91 Å (4 O)", "Bader_charge_e": -0.39}]}, "end_over_the_start_eV": {"r²SCAN": 0.06, "HSE06": 0.06, "DD-PBE0": 0.06, "HISS": 0.1, "HSE06, relaxed": 0.03}, "barrier_eV": {"r²SCAN": 0.63, "HSE06": 0.64, "DD-PBE0": 0.65, "HISS": 0.75, "HSE06, relaxed": 0.63}, "barrier's_range_across_methods": {"eV": 0.12, "percent_of_their_mean": 18}, "zero-point_change_eV": -0.03, "rates": {"100 °C": {"prefactor_THz": 3.4, "log10_of_the_rate_per_second": {"r²SCAN": 4.0, "HSE06": 3.8, "DD-PBE0": 3.8, "HISS": 2.4, "HSE06, relaxed": 4.0}, "range_in_decades": 1.6, "H's_rate_over_D's": 1.6}, "250 °C": {"prefactor_THz": 2.5, "log10_of_the_rate_per_second": {"r²SCAN": 6.3, "HSE06": 6.2, "DD-PBE0": 6.2, "HISS": 5.2, "HSE06, relaxed": 6.3}, "range_in_decades": 1.1, "H's_rate_over_D's": 1.4}, "400 °C": {"prefactor_THz": 2.2, "log10_of_the_rate_per_second": {"r²SCAN": 7.6, "HSE06": 7.5, "DD-PBE0": 7.5, "HISS": 6.7, "HSE06, relaxed": 7.6}, "range_in_decades": 0.9, "H's_rate_over_D's": 1.3}}}]}], "note_on_the_runs": "A run of rough relaxations has up to four, with the time of all and the steps of the longest.", "run_times": ["rough r²SCAN relaxations of a search, in our DFT code, 11 runs (161 atoms): 327 to 1,996 s each on 4 vCPUs (AMD EPYC, Intel Xeon).", "rough r²SCAN bands, with their saddles and descents, in our DFT code, 43 runs (161 atoms): 217 to 6,110 s each on 4 vCPUs (AMD EPYC, Intel Xeon).", "r²SCAN saddle search and single point, in our DFT code, 6 runs (161 atoms): 744 to 1,196 s each on 8 vCPUs (Intel Xeon).", "single points in HSE06, DD-PBE0, HISS, with the search for lower states, in our DFT code, 10 runs (161 atoms): 698 to 1,397 s each on 16 vCPUs (AMD EPYC, Intel Xeon).", "HSE06 saddle search and single point, in our DFT code, 5 runs (161 atoms): 716 to 1,660 s each on 16 vCPUs (AMD EPYC, Intel Xeon).", "r²SCAN relaxation and single point, in our DFT code, 5 runs (161 atoms): 255 to 793 s each on 8 vCPUs (AMD EPYC, Intel Xeon).", "HSE06 relaxation and single point, in our DFT code, 5 runs (161 atoms): 415 to 2,443 s each on 16 vCPUs (AMD EPYC, Intel Xeon).", "the whole cell's rough r²SCAN force constants, by finite differences, in our DFT code, 9 runs (161 atoms): 170 to 231 s each on one H100.", "single points in r²SCAN, HSE06, DD-PBE0, HISS, with the search for lower states, in our DFT code, 4 runs (161 atoms): 46 to 60 s each on one H100."]}